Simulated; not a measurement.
{"formula": "Mn2Pd5Ge", "space_group": "Pbam", "property": "altermagnetism and spin splitting", "method": {"name": "r²SCAN", "program": "dft", "known_error": "Its classing of a given order agreed with a second analysis for all 137 antiferromagnets in our tests, so it is as sure as the calculated order and structure."}, "notes": ["The remaining notes are on the crystal's structure and ground state.", "r²SCAN can give a metal moments that are too large, or that the real one lacks, and can choose the wrong order."], "values": {"is_altermagnet": false, "largest_spin_moment_within_a_sphere_μB": 4.23, "best_other_order_less_best_altermagnet_meV_per_magnetic_atom": -4.5}, "structure": {"cell": {"a": 5.443, "b": 10.662, "c": 4.084}, "sites": [["Mn", "4g", 0.1759, 0.1413, 0], ["Pd", "2b", 0, 0, 0.5], ["Pd", "4g", 0.1862, 0.394, 0], ["Pd", "4h", 0.0705, 0.7393, 0.5], ["Ge", "2d", 0, 0.5, 0.5]], "relaxed_in": "r²SCAN", "starting_structure": "a calculated one from the Alexandria database"}, "ground_state": {"method": "r²SCAN", "program": "dft", "energy_above_hull_meV_per_atom": 0, "magnetic_order": "antiferromagnetic"}, "notes_on_the_results": {"notes": ["In the calculated order, spins are opposed in 1/3 of the Mn–Mn pairs at 3.57 Å and in none at 4.08 Å. The real crystal's pattern can be another.", "It isn't an altermagnet, since an inversion takes one spin's atoms to the other's, which makes the two spins' bands the same at every k-point. Of the orders that were searched, the best altermagnet lies 4.5 meV per Mn higher. That compares the best order of each sort on the structure and k-points of the search's rougher runs, and so leaves out what each gains by relaxing."]}}